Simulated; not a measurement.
{"subject": "Diffusion of one Cu adatom on Ta(110) with Pt in a quarter of its top layer", "series": ["Adatoms on Ta(110) with Pt in a quarter of its top layer, in which the adatom changes", "Cu adatoms on Ta(110), with a solute in a quarter of its top layer, in which the solute changes"], "substrate": "The cell has Pt₄Ta₆₀ and one adatom, in 11.41 × 11.41 Å at 109°, and is 22.5 Å high. It was cut from the bcc crystal (a = 3.294 Å in r²SCAN+rVV10), with close-packed rows along x, and its lowest 32 atoms are held. The added element's arrangement is a chosen model, p(2×2), and wasn't compared with others, such as mixed, clustered or misfitted ones. The clean slab was relaxed in each semilocal method, also from one random shake, which found nothing lower by over 0.02 eV. No other reconstruction was tried, whatever the real face does.", "method": {"r²SCAN+rVV10": "Plane-wave PAW in the DFT code, with a cutoff of 570 eV (the middle of a smooth one), 3 × 3 k-points centred on Γ, Gaussian smearing of 0.15 eV extrapolated to zero, and a dipole correction. Sites and saddles were run without spin, unless a test of each found a lower magnetic state. Each site and saddle is converged to 0.03 eV/Å on DFT's own forces, and each saddle's DFT curvature along its path is negative or nearly zero, unless a doubt says otherwise. Forces had an SCF tolerance of 1e-6 eV an atom, which is looser than the default. Each energy had the default, and the program's search for lower electronic states.", "PBEsol": "Converged in the same way at its own lattice constant (-0.4%), with a cutoff of 420 eV. Its points began at r²SCAN+rVV10's, and it had no search of its own for other sites or paths.", "RPBE": "Converged in the same way at its own lattice constant (+1.4%), with a cutoff of 420 eV. Its points began at r²SCAN+rVV10's, and it had no search of its own for other sites or paths.", "search": "The learned potential PET-MAD-S v1.6.0 and then PET-OMAD-S v1.0.0, corrected to this case's 18 r²SCAN+rVV10 points, proposed the structures. From 13 unlike places it found 3 sites and traced 7 paths between sites, and 6 exchanges with one surface atom, of which DFT followed the lowest if it came within about 0.6 eV of the hops. Every energy here is DFT's, but which sites a saddle joins, and the stability of each point in other directions, rest on that corrected potential. An exchange that DFT didn't follow can still end far below the adatom's lowest site.", "left_out": "The energies have no zero-point or thermal part, and no spin–orbit coupling. The cell is neutral, and the surface has no defects but those named."}, "known_errors": ["No measurement on a strained, capped, alloyed or partly covered metal was compared. Against 87 measured barriers on flat faces, mostly of metals, r²SCAN+rVV10's median error is 26% (0.08 eV), more often too high than too low, which misses our mark of 20%. Between cases that share an adatom or a substrate and differ by over 0.1 eV, it has the right order in 169 of 186 pairs, with a mean error of 47% of the mean difference. The measurements have errors too, and those of different laboratories sometimes differ severalfold. On the 67 that all three have, the median errors are 25% in r²SCAN+rVV10, 26% in PBEsol and 19% in RPBE.", "Against 26 measured adsorption energies of metal atoms, nearly all on metals, r²SCAN+rVV10's median error is 26% (0.53 eV; always guessing the measured median gives 15%), and it binds too strongly in 21. That misses our mark of 10%.", "A harder search from other starts, begun on another potential, was made for 24 random cases of this sort. It changed none of 31 barriers by over 0.03 eV, and 2 more had a value in only one of the searches. Rearranged structures are only met by chance, and it met one over 0.1 eV below the usual search's lowest in 1 of those cases. In one its lowest site was 1.6 eV (20%) higher.", "In 15 random cases on flat metals, two more layers with a finer k-mesh and more vacuum changed barriers by a mean of 0.01 eV (2% of their mean size) and at most 0.03 eV, and adsorption energies by a mean of 0.04 eV (1% or less of their mean size) and at most 0.14 eV. In 1 case the larger cell gave no barrier. In one more the two cells' lowest sites were unlike structures, 2.8 eV apart.", "In 11 random cases on flat metals, a wider cell changed barriers by a mean of 0.01 eV (3% of their mean size) and at most 0.07 eV, and adsorption energies by a mean of 0.04 eV (1% of their mean size) and at most 0.11 eV. In one more the two cells' lowest sites were unlike structures, 1.1 eV apart."], "meanings": "An adsorption energy is from the clean slab and the free atom, and is negative where the atom binds. A barrier for hopping is the highest saddle on the lowest route that was found from the adatom's lowest site to a copy of it, less that site's energy. A structure counts as rearranged, and not as a site, if an atom of the slab has left its place, or if the adatom lies over 2 Å below where it would touch the slab from above (by covalent radii).", "energies_eV": {"barrier for hopping, in the easiest direction": {"r²SCAN+rVV10": 0.492, "PBEsol": 0.493, "RPBE": 0.364}, "adsorption energy": {"r²SCAN+rVV10": -3.891, "PBEsol": -3.815, "RPBE": -3.001}}, "agreement_between_methods": ["The barrier for hopping spans 0.129 eV among these 3 methods, or 29% of their mean size.", "The adsorption energy spans 0.890 eV among these 3 methods, or 25% of their mean size.", "They agree on the sign of each energy that more than one of them gives."], "rates_per_second": {"about": "At 25, 100, 250 and 400 °C, for crossing one copy of that saddle from the site that its barrier counts from, by transition-state theory with no tunnelling or recrossing. Every method takes r²SCAN+rVV10's prefactors, which treat the adatom alone, on a held slab, as a quantum harmonic oscillator. The prefactors haven't been checked against measurements, and an error of 0.1 eV in a barrier changes a rate 49-fold at 25 °C and 5.6-fold at 400 °C.", "hopping, in the easiest direction": {"prefactor": "2.5e12, 2.5e12, 2.4e12, 2.4e12 (from vibrations of 2.2, 4.0 and 5.0 THz at the site, and 3.3 and 5.5 THz across the saddle)", "r²SCAN+rVV10": "1.2e4, 5.6e5, 4.5e7, 5.1e8", "PBEsol": "1.1e4, 5.4e5, 4.4e7, 5.0e8", "RPBE": "1.7e6, 3.0e7, 7.6e8, 4.6e9", "fastest_over_slowest": "1.5e2, 55, 17, 9.2"}}, "routes_in_r²SCAN+rVV10": {"barrier for hopping, in the easiest direction": "Routes of this height span the whole plane. On the corrected potential one of them has 3 moves, of 2.3, 1.1 and 2.5 Å, and advances by (-1.9, 5.4) Å."}, "sites_and_saddles_in_r²SCAN+rVV10": {"lowest site": {"place": "a long bridge (the lattice's own site)", "nearest_neighbours_A": "1 Pt at 2.52, 1 Ta at 2.54, 1 Ta at 2.78, 1 Ta at 2.79", "height_over_the_clean_slab's_outermost_atom_A": 1.65, "most_displaced_atom_of_the_slab": "Ta, by 0.21 Å", "adatom's_Bader_charge_e": -0.31, "adatom's_Hirshfeld_moment_muB": 0.0, "change_in_the_work_function_eV": -0.08, "atoms_around_the_adatom_A": "Cu 0.00 0.00 0.00; Pt 1.01 1.43 -1.81; Ta -1.12 -1.58 -1.65; Ta 1.75 -1.43 -1.63; Ta -1.93 1.18 -1.63; Ta -0.06 -0.08 -3.88"}, "saddle of the hop": {"energy_over_the_lowest_site_eV": 0.492, "place": "0.2 Å from a short bridge", "nearest_neighbours_A": "1 Ta at 2.49, 1 Ta at 2.55", "height_over_the_clean_slab's_outermost_atom_A": 2.01, "most_displaced_atom_of_the_slab": "Ta, by 0.09 Å", "adatom's_Bader_charge_e": -0.36, "adatom's_Hirshfeld_moment_muB": 0.0, "change_in_the_work_function_eV": -0.17, "adatom's_rough_share_of_the_motion_along_the_path": 0.97, "atoms_around_the_adatom_A": "Cu 0.00 0.00 0.00; Ta -0.25 1.37 -2.07; Ta 0.69 -1.42 -2.00; Pt -2.17 -1.42 -2.17; Ta 2.58 1.28 -1.94; Ta -3.09 1.28 -1.99"}}, "clean_surface": {"work_function_eV": {"r²SCAN+rVV10": 4.59, "PBEsol": 4.54, "RPBE": 4.29}, "top_layer's_d_band_centre_from_the_Fermi_level_eV": {"r²SCAN+rVV10": {"Pt": -3.11, "Ta": 1.01}}}, "free_atom": {"moment_muB": {"r²SCAN+rVV10": 1.0, "PBEsol": 1.0, "RPBE": 1.0}}, "run_times": ["r²SCAN+rVV10 relaxation of a bulk metal in the DFT code (1 atoms): 12 s on 8 vCPUs (AMD EPYC).", "r²SCAN+rVV10 relaxation of a clean slab (64 atoms): 1,449 s on 16 vCPUs (AMD EPYC).", "search for sites and paths on the learned potential PET-MAD-S v1.6.0 (65 atoms): 321 s on 8 vCPUs (Intel Xeon).", "r²SCAN+rVV10 single points that steer the search in the DFT code, 4 runs (65 atoms): 131 to 898 s each on 16 vCPUs (AMD EPYC, AMD EPYC 9755, Intel Xeon).", "search for sites and paths on the learned potential PET-OMAD-S v1.0.0, corrected to the DFT points so far, 3 runs (65 atoms): 156 to 266 s each on 8 vCPUs (AMD EPYC, Intel Xeon).", "convergence of a site or saddle in the DFT code, with no result as it ran out of memory, 3 runs: 1,910 to 2,493 s each on 16 vCPUs (AMD EPYC 9755, Intel Xeon Platinum 8375C, Intel Xeon Platinum 8488C).", "r²SCAN+rVV10 points that settle a minimum, and its search for lower states, in the DFT code (65 atoms): 856 s on 32 vCPUs (AMD EPYC).", "r²SCAN+rVV10 points that settle a saddle, and its search for lower states, in the DFT code, 2 runs (65 atoms): 1,038 to 2,778 s each on 32 vCPUs (AMD EPYC, Intel Xeon).", "r²SCAN+rVV10 single point of a clean slab, with the search for lower states, in the DFT code (64 atoms): 2,627 s on 16 vCPUs (Intel Xeon).", "r²SCAN+rVV10 states of a free atom in the DFT code (1 atoms): 40 s on 8 vCPUs (AMD EPYC).", "r²SCAN+rVV10 single points for the adatom's vibrations in the DFT code, 2 runs (65 atoms): 688 to 1,311 s each on 16 vCPUs (AMD EPYC, Intel Xeon 6975P-C).", "PBEsol relaxation of a bulk metal in the DFT code (1 atoms): 8 s on 8 vCPUs (AMD EPYC).", "PBEsol relaxation of a clean slab, 2 runs (64 atoms): 42 to 543 s each on 16 vCPUs (AMD EPYC).", "PBEsol single point of a clean slab, with the search for lower states, in the DFT code (64 atoms): 622 s on 16 vCPUs (AMD EPYC).", "PBEsol states of a free atom in the DFT code (1 atoms): 11 s on 8 vCPUs (AMD EPYC).", "PBEsol points that settle a minimum, and its search for lower states, in the DFT code (65 atoms): 949 s on 16 vCPUs (Intel Xeon).", "PBEsol points that settle a saddle, and its search for lower states, in the DFT code, 2 runs (65 atoms): 793 to 1,130 s each on 16 vCPUs (AMD EPYC 9755, Intel Xeon 6975P-C).", "RPBE relaxation of a bulk metal in the DFT code (1 atoms): 9 s on 8 vCPUs (AMD EPYC).", "RPBE relaxation of a clean slab, 2 runs (64 atoms): 65 to 631 s each on 16 vCPUs (AMD EPYC, Intel Xeon).", "RPBE single point of a clean slab, with the search for lower states, in the DFT code (64 atoms): 832 s on 16 vCPUs (AMD EPYC).", "RPBE states of a free atom in the DFT code (1 atoms): 11 s on 8 vCPUs (AMD EPYC).", "RPBE points that settle a minimum, and its search for lower states, in the DFT code (65 atoms): 1,125 s on 16 vCPUs (AMD EPYC 9755).", "RPBE points that settle a saddle, and its search for lower states, in the DFT code, 2 runs (65 atoms): 1,036 to 1,149 s each on 16 vCPUs (AMD EPYC 9755, Intel Xeon)."]}